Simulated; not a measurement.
{"formula": "AgAu2F8", "space_group": "P-1", "property": "Bader charges", "method": {"name": "r²SCAN+rVV10, with Bader's analysis of the density", "program": "our DFT code", "known_error": "In our tests on over 100 crystals, our DFT code's and VASP's mean charges of an element differed by 0.01 e in the median, and by about 0.3 e at most, in perchlorates, where our DFT code's match a calculation with all the electrons."}, "notes": ["A Bader charge is not an oxidation state: in a salt it's usually smaller, and in an alloy it also counts how the atoms share the space.", "Our own script averages the atoms' charges, and gives any maximum of the density on a bond between two like atoms of a non-metal or metalloid to those atoms.", "The values leave out spin–orbit coupling.", "The remaining notes are on the crystal's structure and ground state.", "Without a U, the gap in r²SCAN+rVV10 of a compound with moments on an open d shell can be several times too narrow.", "r²SCAN+rVV10 can choose the wrong magnetic order, or give one to a crystal that really has none."], "caution": "The crystal's structure or ground state is in some doubt; see the notes after the results.", "structure": {"cell": {"a": 5.117, "b": 5.577, "c": 6.064, "alpha": 65.61, "beta": 85.08, "gamma": 85.2}, "sites": [["Ag", "1a", 0, 0, 0], ["Au", "2i", 0.2513, 0.3012, 0.3692], ["F", "2i", 0.2605, 0.6488, 0.1025], ["F", "2i", 0.2367, 0.4384, 0.6122], ["F", "2i", 0.2361, -0.044, 0.6292], ["F", "2i", 0.2849, 0.1486, 0.1293]], "relaxed_in": "r²SCAN+rVV10", "starting_structure": "a calculated one from the Alexandria database"}, "values": {"mean_charges_e": {"Ag": 1.31, "Au": 1.59, "F": -0.56}, "mean_basin_volumes_Å3": {"Ag": 15.2, "Au": 16.8, "F": 13.5}}, "ground_state": {"method": "r²SCAN+rVV10", "program": "our DFT code", "energy_above_hull_meV_per_atom": 15, "magnetic_order": "antiferromagnetic", "kind_of_order_is_decided_in_this_method": false}, "notes_on_the_results": {"notes": ["The remaining notes are on the crystal's structure and ground state.", "The crystal's relaxation moved far from the starting structure.", "The crystal lies 15 meV per atom above another structure of this formula, a measured one (COD 1509209) in space group P2_1/c.", "The magnetic order is undecided, since the lowest states are too close to rank with confidence.", "The gap depends on the order: in r²SCAN+rVV10 and on the same k-points, another state, with a net moment of 1.0 μB per formula unit, has a gap that is 0.07 eV narrower."]}, "run_times": {"this_property": ["Our DFT code, r²SCAN+rVV10 single point with Bader charges (22 atoms, 140 k-points, spin-polarised): 53 s on 16 vCPUs (AMD EPYC)."]}}